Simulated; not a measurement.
{"formula": "Ba2Zn5Si", "space_group": "Cmcm", "property": "Bader charges", "method": {"name": "r²SCAN, with Bader's analysis of the density", "program": "our DFT code", "known_error": "In our tests on over 100 crystals, our DFT code's and VASP's mean charges of an element differed by 0.01 e in the median, and by about 0.3 e at most, in perchlorates, where our DFT code's match a calculation with all the electrons."}, "notes": ["Sites are numbered by element in the order of the structure's list, and are given only where an element's atoms differ by 0.05 e or more.", "A Bader charge is not an oxidation state: in a salt it's usually smaller, and in an alloy it also counts how the atoms share the space.", "Our own script averages the atoms' charges, and gives any maximum of the density on a bond between two like atoms of a non-metal or metalloid to those atoms.", "Electrons between the atoms, as in an electride, count as an atom's unless the density has a maximum there."], "structure": {"cell": {"a": 4.899, "b": 16.753, "c": 9.094}, "sites": [["Ba", "4a", 0, 0, 0], ["Ba", "4c", 0, 0.2114, 0.25], ["Zn", "4c", 0, 0.4149, 0.25], ["Zn", "8f", 0, 0.1861, 0.6087], ["Zn", "8f", 0, 0.3526, 0.5172], ["Si", "4c", 0, 0.5647, 0.25]], "relaxed_in": "r²SCAN", "starting_structure": "a calculated one from the Alexandria database"}, "values": {"mean_charges_e": {"Ba": 1.17, "Zn": -0.27, "Si": -1.02}, "charges_of_unlike_sites_e": {"Ba1": 1.22, "Ba2": 1.13, "Zn1": -0.15, "Zn2": -0.32, "Zn3": -0.27}, "mean_basin_volumes_Å3": {"Ba": 26.3, "Zn": 20.8, "Si": 30.0}}, "ground_state": {"method": "r²SCAN", "program": "our DFT code", "energy_above_hull_meV_per_atom": 105, "magnetic_order": "none"}, "run_times": {"this_property": ["Our DFT code, r²SCAN single point with Bader charges (16 atoms, 240 k-points): 12 s on 16 vCPUs (AMD EPYC)."]}}